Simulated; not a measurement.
{"formula": "Ce2Ge3O9", "space_group": "P-1", "property": "Bader charges", "method": {"name": "r²SCAN+U (U = 1 eV on Ce), with Bader's analysis of the density", "program": "our DFT code", "known_error": "In our tests on over 100 crystals, our DFT code's and VASP's mean charges of an element differed by 0.01 e in the median, and by about 0.3 e at most, in perchlorates, where our DFT code's match a calculation with all the electrons."}, "notes": ["Sites are numbered by element in the order of the structure's list, and are given only where an element's atoms differ by 0.05 e or more.", "A Bader charge is not an oxidation state: in a salt it's usually smaller, and in an alloy it also counts how the atoms share the space.", "Our own script averages the atoms' charges, and gives any maximum of the density on a bond between two like atoms of a non-metal or metalloid to those atoms.", "The remaining notes are on the crystal's structure and ground state.", "In our tests on UO₂, CeO₂ and CeF₃, the gap in r²SCAN+U was about 1 to 3 eV too narrow (against the measured gaps in Chen and Kaltsoyannis, J. Phys. Chem. C 126, 11426, 2022; Lukens et al., Chemical Science, 2023; and Itoh et al., Journal of Luminescence, 2009).", "r²SCAN+U can choose the wrong magnetic order, or give one to a crystal that really has none."], "caution": "The crystal's structure or ground state is in some doubt; see the notes after the results.", "structure": {"cell": {"a": 5.719, "b": 7.712, "c": 8.765, "alpha": 107.81, "beta": 108.37, "gamma": 91.3}, "sites": [["Ce", "2i", 0.1336, 0.1984, 0.2173], ["Ce", "2i", 0.1869, 0.8156, 0.4147], ["Ge", "2i", 0.2384, 0.5141, 0.0028], ["Ge", "2i", 0.3366, 0.4878, 0.66], ["Ge", "2i", 0.4284, 0.0746, 0.8539], ["O", "2i", 0.0092, 0.6752, 0.0458], ["O", "2i", 0.1232, 0.0127, 0.6966], ["O", "2i", 0.1325, 0.5197, 0.7795], ["O", "2i", 0.1722, 0.291, 0.4999], ["O", "2i", 0.2906, 0.9923, 0.9982], ["O", "2i", 0.3533, 0.5371, 0.2338], ["O", "2i", 0.4031, 0.683, 0.6183], ["O", "2i", 0.4179, 0.9688, 0.3035], ["O", "2i", 0.4672, 0.3273, 0.954]], "relaxed_in": "r²SCAN+U (U = 1 eV on Ce)", "starting_structure": "a calculated one from the Materials Project"}, "values": {"mean_charges_e": {"Ce": 2.24, "Ge": 2.49, "O": -1.33}, "charges_of_unlike_sites_e": {"Ge1": 2.54, "Ge2": 2.45, "Ge3": 2.47}, "mean_basin_volumes_Å3": {"Ce": 17.5, "Ge": 6.9, "O": 13.0}}, "ground_state": {"method": "r²SCAN+U", "program": "our DFT code", "energy_above_hull_meV_per_atom": 0, "magnetic_order": "ferromagnetic", "kind_of_order_is_decided_in_this_method": false}, "notes_on_the_results": {"notes": ["The remaining notes are on the crystal's structure and ground state.", "The magnetic order is undecided, since the lowest states are too close to rank with confidence."]}, "run_times": {"this_property": ["Our DFT code, r²SCAN+U single point with Bader charges (28 atoms, 120 k-points, spin-polarised): 3.3 min on 16 vCPUs (AMD EPYC)."]}}